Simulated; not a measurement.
{"film": "amorphous In–Ga–Zn oxide (In:Ga:Zn = 1:1:2)", "defect": "one added Cl", "series": "Added Cl atoms in amorphous In–Ga–Zn oxide (In:Ga:Zn = 1:1:2), from site to site", "method": "Plane-wave PAW DFT in our DFT code, at the one k-point (¼, ¼, ¼) and at the film's own fixed lattice. r²SCAN found the structures, with the middle of a smooth cutoff at 330 eV in the searches and then at 540 eV. HSE06, DD-PBE0 and HISS are single points at those structures, at 510 eV. DD-PBE0 has 1/ε∞ = 0.28 of exact exchange, by the film's calculated ε∞, and HISS is a double range-separated hybrid. An even number of electrons was relaxed without spin, and then tested for a lower magnetic state in r²SCAN, but not in the hybrids. \"HSE06, relaxed\" is no single point, but has each structure converged again in HSE06. At each charge DFT relaxed starting structures about the site. Where a first round of those gave a form of the wanted sort, with an even number of electrons, a learned potential proposed more. The lowest form of that sort was taken, which needn't be the lowest in the cell. Where hops were searched, it then settled, step by step, into any lower minimum that it reaches with its charge kept, either over less than 0.2 eV or, if that minimum is no hop away, by a way no higher than its lowest hop. The film wasn't annealed about it. Only the ion Cl⁻ was searched, between the film's atoms or in the place of an O that it pushes out. The first starts lay within about 3.5 Å of the chosen O, and were followed wherever they relaxed to. A formation energy has the Fermi level at the same method's conduction edge, counts Cl from ½Cl₂ at rest, and has Kumagai and Oba's correction for a charge's images. The edges are from a 2×2×2 mesh through Γ. Electrons that spread over more than a quarter of the atoms are the band's, and give no value. Atoms' charges and spins, lengths and harmonic wavenumbers are r²SCAN's, the last with all but the defect's own atoms held. A free energy adds the ideal gases, those atoms' modes and an O₂'s spin states, less the chosen O's three modes for each O of the film that those atoms include or replace, and no other change in the film's vibrations or edges. To see whether the glass itself had relaxed, each of r²SCAN's forms was undone and relaxed, which can miss a gain. A form one hop away wasn't, and may include one. It's the end of a hop that was recorded, and others may end lower. In, Ga and Zn count as bonded to O, F or N within 2.65, 2.35 and 2.5 Å, and to Cl within 0.35 more. Two anions are bonded within 2.1 Å, or 2.3 with Cl. A metal's count of O leaves out an added O₂. Its bond to O is broken or made if it passes that length by 0.15 Å on both sides. Coordinates are in Å from the middle of the defect's anions, or from the O that has most of a lone hole, as are a form's distances to the chosen site and to other forms. The film's change leaves out any atom that is added or taken out, with its bonds.", "film's_making": "The film is modelled by 8 cubic, periodic and stoichiometric cells of 162 atoms, with no surface and no hydrogen of their own. A learned potential cooled each from a melt, at 30 K/ps from 1,900 to 700 K, at no pressure. Most compositions were cooled more slowly, but those like this one then tend to crystallise. r²SCAN relaxed the cells to zero pressure, though a cube keeps a shear stress of about 1 GPa, and aged them: it put a vacancy (neutral, and +2) or a proton at each O, or a hydride beside each metal atom, relaxed, undid that and relaxed again, and kept any form that was over 0.04 eV lower with no O–O or metal–metal bond. A wider search can still find lower ones. A sputtered or ALD film isn't made so, and its structure may differ.", "known_errors": "At 30 sites of ten such defects in three compositions, r²SCAN's search was repeated with up to twice the starts and other random shakes. Of their 55 forms, 51 kept their energy within 0.05 eV. The other four differed by 0.3 to 0.5 eV (20 to 35% of r²SCAN's mean gap), two each way, so a search can miss a lower form. In cells four times as large, relaxed again in r²SCAN at the lower cutoff and with no new search, 55 formation energies moved by 0.13 eV, and 39 levels by 0.12 (root mean squares; both about 9% of that gap). Those of charged added O, of two holes and of two trapped electrons moved by up to 0.5. At the same structures, 16 r²SCAN levels differed in VASP by 0.04 eV, and 47 formation energies by 0.08 (root mean squares; 3 and 6% of that gap).", "lab_check": "No energy or level of this defect in an amorphous film was compared with a measurement, so those and their trends with composition are unchecked. In crystals, the enthalpies of making ZnCl₂, GaCl₃ and InCl₃ from their metals' oxides and Cl₂, with O₂ given off, were compared with measured ones, at 298 K and with r²SCAN's harmonic modes. HSE06's were 0.06 eV off for each Cl (a root mean square; 25% of these small enthalpies), within our bar of 0.2 eV, r²SCAN's 28%, DD-PBE0's 24% and HISS's 9%. HSE06's changes between metals were off by 12% of the measured changes, within our bar of 50%. None has dispersion, which would lower these open crystals, so errors may cancel there. HSE06's gap of amorphous InGaZnO₄ is 21% under measured ones, and DD-PBE0's and HISS's are 8 to 9% over.", "cell": {"atoms": "In18 Ga18 Zn36 O90", "side_Å": 12.83, "film's_density_g/cm³": 5.67}, "site": "cell 5, site 81, an O that was chosen at random, apart from its cell's others", "cell's_gap_eV": {"r²SCAN": 1.43, "HSE06": 2.56, "DD-PBE0": 3.55, "HISS": 3.47, "HSE06, relaxed": 2.6}, "calculated_static_permittivity_in_the_correction": 11.5, "charges": [{"charge": "−1", "starting_structures": "45", "it_is": "a chloride ion", "its_anions": [{"atom": "Cl", "its_metals_(and_how_many_O_each_has)": "In at 2.59 Å (5 O), Zn at 2.71 Å (4 O), In at 2.90 Å (5 O)", "Bader_charge_e": -0.7}], "from_the_chosen_site_Å": 5.68, "film's_change": {"furthest_move": "O by 0.70 Å", "move_over_0.5_Å": "2 O", "bonds_made": "1 Zn–O"}, "atoms_within_3.5_Å_xyz": "Cl 0.00 0.00 0.00; In -2.44 -0.38 0.77; Zn 1.96 1.66 -0.87; In -0.86 -2.39 -1.41; Ga 0.03 -2.26 1.93; O 0.35 -3.04 0.24; O -1.43 -1.26 2.43; O -1.55 -0.75 -2.57; O 2.38 1.67 1.08; Zn 0.23 -0.31 -3.13; O 2.06 0.43 -2.36; O 0.63 3.08 -0.41; O -2.37 1.36 1.87; O 0.92 -2.08 -2.43; O -2.46 -2.34 -0.05; Zn 2.48 0.22 2.39; Ga 1.07 2.99 1.39; O 1.60 -1.59 2.67", "its_own_atoms'_wavenumbers_cm⁻¹": [233, 163, 127], "formation_energy_eV": {"r²SCAN": -1.39, "HSE06": -1.23, "DD-PBE0": -1.69, "HISS": -1.73, "HSE06, relaxed": -1.27}, "of_which_the_images'_correction_in_r²SCAN_eV": 0.11, "to_add_for_a_free_energy_eV": {"against": "1 bar of Cl₂", "100 °C": 0.33}}], "note_on_the_runs": "A run of rough relaxations has up to four, with the time of all and the steps of the longest.", "run_times": ["rough r²SCAN relaxations of a search, in our DFT code, 13 runs (162 to 163 atoms): 147 to 789 s each on 4 vCPUs (AMD EPYC, Intel Xeon).", "relaxations with a learned potential, and not DFT (163 atoms): 6 s on one shared H100.", "r²SCAN relaxation and single point, in our DFT code, 2 runs (162 to 163 atoms): 205 to 228 s each on 8 vCPUs (AMD EPYC, Intel Xeon).", "single points in HSE06, DD-PBE0, HISS, with the search for lower states, in our DFT code (163 atoms): 40 s on one H100.", "HSE06 relaxation and single point, in our DFT code (163 atoms): 22 s on one H100.", "r²SCAN force constants by finite differences, in our DFT code, 2 runs (162 to 163 atoms): 296 to 353 s each on 8 vCPUs (Intel Xeon).", "the molecule Cl₂ in each method, with its modes, in our DFT code (2 atoms): 194 s on 8 vCPUs (Intel Xeon).", "rough r²SCAN relaxations of a search, in our DFT code (162 atoms): 54 s on 8 vCPUs (AMD EPYC).", "single points in HSE06, DD-PBE0, HISS, with the search for lower states, in our DFT code (162 atoms): 36 s on one H200.", "HSE06 relaxation and single point, in our DFT code (162 atoms): 22 s on one H200.", "single points in r²SCAN, HSE06, DD-PBE0, HISS, with the search for lower states, in our DFT code (162 atoms): 134 s on one H200.", "single points in HSE06, with the search for lower states, in our DFT code (162 atoms): 33 s on one H200."]}